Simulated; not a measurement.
{"material": "amorphous SiO₂/largely crystalline HfO₂ with an oxide layer of 75% Be and 25% Sr", "family": "dipole layers between amorphous silica and largely crystalline hafnia", "design": {"dopant": "Be", "codopant": "Sr", "share": 25}, "added_cations_1e14_per_cm2": {"Be": 5.44, "Sr": 1.81}, "method": "Learned potentials made this structure. NEP89 quenched the two films, and PET-MAD relaxed them, and then, with every mass set to 25 u, melted the middle of the stack at 5000 K, held it at 3200 K for 4.5 ps, cooled it to 1400 K in 9 ps and then to 100 K, and relaxed it. r²SCAN at 500 eV (PAW, Γ point, dipole correction) then relaxed it for up to 12 steps, towards 0.12 eV/Å. Atoms tagged 0 stayed where the potentials put them, and those tagged 2 moved as one body. The undoped stacks' and crystalline oxides' values were calculated beforehand in the DFT code, with the same PAW files. A threshold shift is the vacuum step of a blank, which is the same stack with a layer of HfO₂, less this stack's.", "check_against_measurements": "This method missed its check: for six elements, differences between mean shifts were 0.32 V off, where 0.25 was allowed and predicting no change gives 0.44. That supports a large change's direction, and not its size. The other quantities are unchecked. No measured shift was compared for Be. Measured with Sr alone, in other stacks: the most negative of five caps of unknown dose (Kirsch et al., Applied Physics Letters, 2008), whose shifts were 0.25 to 0.6 V in size (Sivasubramani et al., VLSI Symposium 2007).", "limits": "There is no silicon channel, gate metal or fixed charge, and the layer was put at the interface by hand. The potentials have no explicit long-range electrostatics. PET-MAD's energies favour large dipoles more than r²SCAN's do, so it probably exaggerates differences between layers. The slab's free faces can set its gap. The melt's height is fixed by an assumed volume for each oxide, which the added thickness mostly repeats.", "note": "This is one small glass. Its step scatters from glass to glass by 0.6 to 1.2 V, depending on the layer, so only the mean of many is a prediction. A state's shares are as the DFT code divides it among the atoms, and another division would give other shares.", "zero_of_the_shifts": "The blank only adds HfO₂ to HfO₂, which should shift nothing, yet its vacuum step lies 0.26 ± 0.05 V from that of the stack with no layer, for an unknown cause. So the zero of these shifts is unsure by about that much, and those from the blank were mostly more negative than the measured ones.", "threshold_shift_of_all_cells_V": {"mean": -0.321, "standard_error": 0.072, "cells": 128, "mean_from_the_stack_with_no_layer": -0.056}, "r2SCAN": {"vacuum_step_hafnia_less_silica_eV": -0.712, "slab_gap_eV": 4.595, "highest_filled_state_shares": {"Si": 0.0, "O": 0.95, "Hf": 0.05, "Sr": 0.0, "Be": 0.0}, "lowest_empty_state_shares": {"Si": 0.0, "O": 0.4, "Hf": 0.6, "Sr": 0.0, "Be": 0.0}, "threshold_shift_V": -0.14, "largest_force_left_eV_per_angstrom": 0.099, "dopants": {"Be": {"effective_coordination_number": 3.08, "oxygen_bond_angstrom": 1.566, "share_of_its_oxygens_on_Si": 0.36, "share_of_its_oxygens_on_Hf": 0.57}, "Sr": {"effective_coordination_number": 4.93, "oxygen_bond_angstrom": 2.571, "share_of_its_oxygens_on_Si": 0.27, "share_of_its_oxygens_on_Hf": 0.55}}, "Si_O_Si_bridges": 44, "oxygens_on_one_Si": 8, "O_O_bonds": 0}, "structure_from_the_learned_potentials": {"cell_angstrom": [10.5, 10.5, 28.0], "elements": "Si O Si O O O O O O Si O O O O Si Si O Si O Si O O O O Si O Si Si O O Si O O Si Si Si O O O Si O Si O O O Si Si Si Si O O O O O O O O O O O Si Si O O Si O O Si O O O O O O O Hf Hf O O Hf O O O Hf O O Hf O Hf O O Hf O Hf O O Hf Hf O O Hf O O Hf O O O O Hf Hf Hf O O O O O Hf O Hf O O O O O O O O Hf Hf O O O Hf Hf Hf O O O O O O Hf Hf O Sr Be O O O Be Sr Be O O O O O Be Be Be", "tags": "0001010000110101000111100111100111110110010100100001100100011101111000111121211111212121212121111122121121212222111221222221121112212212122212221111111111111111", "positions_angstrom": [[9.522, 5.212, 6.597], [1.116, 10.161, 7.808], [8.882, 2.516, 6.59], [0.394, 9.316, 10.228], [2.77, 6.05, 5.765], [8.438, 3.31, 12.655], [8.828, 3.955, 5.813], [6.67, 3.954, 9.163], [2.35, 8.626, 5.883], [1.227, 9.735, 6.218], [0.193, 4.775, 12.168], [6.87, 6.722, 14.135], [7.623, 1.512, 6.323], [4.112, 8.324, 10.188], [9.323, 7.994, 6.537], [3.405, 4.521, 9.347], [2.025, 3.406, 5.502], [4.542, 7.228, 9.048], [2.175, 1.933, 7.553], [3.383, 9.629, 10.856], [8.919, 0.4, 10.84], [0.586, 1.417, 9.784], [2.953, 7.793, 14.377], [5.944, 7.46, 8.229], [6.15, 8.318, 6.849], [4.579, 10.138, 11.868], [9.117, 4.586, 11.85], [10.098, 8.0, 9.641], [2.837, 0.209, 9.752], [8.635, 5.38, 7.965], [1.447, 2.0, 6.096], [6.564, 10.013, 10.415], [6.294, 2.426, 11.173], [7.603, 7.215, 12.799], [6.363, 5.212, 14.486], [0.037, 0.305, 10.864], [1.71, 0.561, 5.375], [4.216, 3.147, 9.69], [6.421, 7.872, 11.87], [3.375, 7.465, 6.333], [9.518, 6.581, 5.755], [6.76, 3.018, 12.629], [7.717, 8.217, 6.429], [4.437, 5.749, 9.65], [3.365, 7.484, 7.958], [2.111, 4.739, 6.478], [1.207, 5.71, 11.229], [8.258, 4.146, 8.94], [6.875, 0.624, 7.489], [3.033, 4.495, 7.774], [9.944, 7.774, 8.043], [6.799, 9.966, 13.191], [7.573, 4.538, 15.356], [5.924, 9.937, 6.942], [8.842, 2.826, 8.188], [8.564, 8.39, 10.056], [4.935, 7.755, 5.878], [0.576, 4.932, 6.977], [10.242, 9.147, 5.848], [0.244, 6.678, 10.301], [8.055, 9.924, 9.868], [5.774, 2.691, 9.632], [5.98, 1.523, 8.482], [9.04, 4.227, 10.306], [6.044, 9.461, 11.838], [0.531, 0.571, 12.373], [8.342, 5.969, 12.094], [1.67, 0.915, 8.705], [10.326, 1.927, 6.218], [8.086, 10.448, 8.335], [2.079, 4.722, 10.261], [2.101, 6.558, 12.208], [6.978, 1.376, 16.685], [1.624, 10.036, 14.621], [1.32, 4.685, 22.621], [1.273, 10.355, 17.209], [8.325, 6.13, 21.09], [9.962, 6.347, 16.951], [3.168, 6.56, 16.868], [10.059, 7.714, 18.485], [8.335, 6.346, 18.967], [1.254, 1.054, 18.967], [6.568, 2.295, 20.615], [10.101, 2.497, 18.432], [1.313, 2.242, 22.558], [2.63, 8.98, 16.716], [3.068, 3.538, 22.197], [1.331, 6.371, 18.833], [6.57, 3.545, 22.201], [6.688, 9.296, 16.675], [4.823, 9.936, 22.617], [2.943, 2.337, 18.418], [10.067, 7.537, 20.6], [2.998, 7.852, 18.429], [8.353, 1.017, 18.901], [1.259, 8.926, 18.775], [8.446, 10.292, 17.163], [6.302, 0.47, 15.005], [6.573, 10.264, 20.804], [8.326, 9.942, 22.615], [6.665, 2.273, 18.496], [3.073, 5.009, 20.805], [1.592, 5.601, 15.266], [6.596, 7.796, 18.479], [10.069, 10.264, 20.793], [1.247, 3.588, 18.698], [3.068, 2.288, 20.609], [10.116, 3.826, 16.731], [4.823, 0.879, 21.095], [10.073, 8.791, 22.183], [1.32, 0.876, 21.082], [10.062, 2.291, 20.603], [2.553, 1.332, 16.807], [3.278, 4.039, 17.393], [6.663, 6.463, 17.036], [8.321, 2.249, 22.567], [4.823, 6.127, 21.094], [6.157, 3.961, 17.691], [3.074, 8.79, 22.187], [6.583, 7.543, 20.608], [3.076, 7.536, 20.605], [3.075, 10.26, 20.797], [4.817, 4.688, 22.625], [10.081, 9.046, 16.803], [4.8, 8.858, 18.198], [1.322, 7.494, 22.553], [4.816, 1.492, 18.89], [1.289, 5.059, 17.18], [8.273, 5.039, 17.231], [8.332, 7.499, 22.566], [6.572, 5.015, 20.811], [8.331, 8.876, 18.653], [8.321, 0.883, 21.089], [1.322, 6.122, 21.086], [4.829, 5.326, 17.2], [4.816, 2.245, 22.571], [8.395, 3.567, 18.628], [4.828, 7.495, 22.563], [8.322, 4.693, 22.622], [10.072, 5.009, 20.801], [4.805, 6.422, 18.971], [6.578, 8.792, 22.193], [10.068, 3.539, 22.193], [1.324, 9.936, 22.608], [9.984, 2.117, 14.646], [1.556, 10.182, 13.118], [10.074, 1.134, 16.873], [4.581, 10.008, 15.421], [8.781, 8.26, 13.274], [2.636, 7.776, 12.875], [0.201, 7.61, 14.853], [8.218, 9.592, 13.743], [6.371, 2.019, 13.812], [6.142, 4.455, 13.027], [2.359, 9.186, 12.095], [4.911, 5.314, 15.187], [8.419, 0.025, 14.935], [2.996, 9.262, 15.181], [5.115, 9.405, 16.777], [2.862, 6.492, 15.272]]}, "structure_after_r2SCAN": {"cell_angstrom": [10.5, 10.5, 28.0], "elements": "Si O Si O O O O O O Si O O O O Si Si O Si O Si O O O O Si O Si Si O O Si O O Si Si Si O O O Si O Si O O O Si Si Si Si O O O O O O O O O O O Si Si O O Si O O Si O O O O O O O Hf Hf O O Hf O O O Hf O O Hf O Hf O O Hf O Hf O O Hf Hf O O Hf O O Hf O O O O Hf Hf Hf O O O O O Hf O Hf O O O O O O O O Hf Hf O O O Hf Hf Hf O O O O O O Hf Hf O Sr Be O O O Be Sr Be O O O O O Be Be Be", "tags": "0001010000110101000111100111100111110110010100100001100100011101111000111121211111212121212121111122121121212222111221222221121112212212122212221111111111111111", "positions_angstrom": [[9.522, 5.212, 6.597], [1.116, 10.161, 7.808], [8.882, 2.516, 6.59], [0.352, 9.318, 10.215], [2.77, 6.05, 5.765], [8.364, 3.335, 12.607], [8.828, 3.955, 5.813], [6.67, 3.954, 9.163], [2.35, 8.626, 5.883], [1.227, 9.735, 6.218], [0.133, 4.816, 12.164], [6.708, 6.727, 14.0], [7.623, 1.512, 6.323], [4.096, 8.34, 10.161], [9.323, 7.994, 6.537], [3.384, 4.517, 9.349], [2.025, 3.406, 5.502], [4.542, 7.228, 9.048], [2.175, 1.933, 7.553], [3.338, 9.629, 10.826], [8.873, 0.394, 10.83], [0.555, 1.411, 9.752], [2.882, 7.724, 14.286], [5.944, 7.46, 8.229], [6.15, 8.318, 6.849], [4.527, 10.174, 11.807], [9.065, 4.605, 11.818], [10.066, 7.996, 9.64], [2.824, 0.222, 9.729], [8.635, 5.38, 7.965], [1.447, 2.0, 6.096], [6.509, 10.003, 10.323], [6.276, 2.372, 11.13], [7.496, 7.215, 12.697], [6.225, 5.21, 14.341], [-0.008, 0.313, 10.836], [1.71, 0.561, 5.375], [4.208, 3.152, 9.675], [6.332, 7.868, 11.745], [3.375, 7.465, 6.333], [9.518, 6.581, 5.755], [6.69, 3.014, 12.571], [7.717, 8.217, 6.429], [4.404, 5.754, 9.657], [3.365, 7.484, 7.958], [2.111, 4.739, 6.478], [1.173, 5.684, 11.187], [8.258, 4.146, 8.94], [6.875, 0.624, 7.489], [3.033, 4.495, 7.774], [9.944, 7.774, 8.043], [6.732, 9.968, 13.067], [7.458, 4.538, 15.174], [5.924, 9.937, 6.942], [8.842, 2.826, 8.188], [8.528, 8.376, 10.039], [4.935, 7.755, 5.878], [0.576, 4.932, 6.977], [10.242, 9.147, 5.848], [0.207, 6.666, 10.277], [8.025, 9.912, 9.856], [5.764, 2.692, 9.613], [5.98, 1.523, 8.482], [9.073, 4.208, 10.283], [5.967, 9.459, 11.736], [0.502, 0.577, 12.328], [8.247, 5.971, 11.997], [1.67, 0.915, 8.705], [10.326, 1.927, 6.218], [8.086, 10.448, 8.335], [2.026, 4.671, 10.225], [2.131, 6.532, 12.091], [6.839, 1.34, 16.54], [1.508, 9.929, 14.549], [1.16, 4.633, 22.45], [1.136, 10.302, 17.034], [8.165, 6.078, 20.92], [9.832, 6.297, 16.792], [3.007, 6.485, 16.72], [9.92, 7.668, 18.322], [8.177, 6.295, 18.791], [1.107, 1.004, 18.794], [6.408, 2.242, 20.444], [9.948, 2.446, 18.284], [1.153, 2.189, 22.387], [2.52, 8.922, 16.599], [2.908, 3.485, 22.026], [1.183, 6.316, 18.672], [6.41, 3.492, 22.03], [6.544, 9.268, 16.514], [4.663, 9.883, 22.446], [2.795, 2.278, 18.248], [9.906, 7.485, 20.429], [2.852, 7.793, 18.282], [8.196, 0.974, 18.742], [1.108, 8.875, 18.621], [8.312, 10.244, 17.018], [6.168, 0.418, 14.883], [6.413, 10.212, 20.633], [8.166, 9.89, 22.444], [6.511, 2.233, 18.331], [2.913, 4.956, 20.634], [1.464, 5.52, 15.095], [6.451, 7.748, 18.316], [9.909, 10.211, 20.622], [1.094, 3.542, 18.522], [2.908, 2.235, 20.438], [9.956, 3.775, 16.569], [4.663, 0.826, 20.924], [9.913, 8.739, 22.012], [1.16, 0.823, 20.911], [9.901, 2.239, 20.432], [2.411, 1.288, 16.632], [3.146, 3.976, 17.239], [6.51, 6.428, 16.864], [8.161, 2.197, 22.396], [4.663, 6.074, 20.923], [6.032, 3.915, 17.494], [2.914, 8.737, 22.016], [6.423, 7.49, 20.438], [2.916, 7.483, 20.434], [2.915, 10.208, 20.626], [4.657, 4.635, 22.454], [9.943, 8.993, 16.647], [4.663, 8.808, 18.048], [1.162, 7.442, 22.382], [4.663, 1.448, 18.72], [1.159, 5.003, 17.029], [8.124, 4.999, 17.086], [8.172, 7.446, 22.394], [6.412, 4.962, 20.64], [8.187, 8.823, 18.494], [8.161, 0.83, 20.918], [1.162, 6.069, 20.916], [4.683, 5.27, 17.048], [4.656, 2.192, 22.4], [8.244, 3.523, 18.474], [4.668, 7.443, 22.392], [8.162, 4.64, 22.451], [9.911, 4.956, 20.63], [4.658, 6.366, 18.803], [6.418, 8.74, 22.022], [9.908, 3.486, 22.022], [1.164, 9.883, 22.437], [9.732, 2.224, 14.597], [1.484, 10.159, 13.072], [9.932, 1.088, 16.728], [4.443, 9.938, 15.27], [8.674, 8.249, 13.174], [2.606, 7.746, 12.794], [0.108, 7.57, 14.718], [8.131, 9.59, 13.636], [6.312, 2.022, 13.755], [6.023, 4.447, 12.881], [2.317, 9.166, 12.045], [4.768, 5.271, 15.029], [8.3, 0.002, 14.831], [2.901, 9.185, 15.076], [4.979, 9.355, 16.632], [2.743, 6.403, 15.129]]}, "run_times": ["melt and quench of 2 cells with the learned potential PET-MAD, 64 runs (160 atoms): 2,404 to 5,234 s each on 4 vCPUs (AMD EPYC, Intel Xeon).", "r²SCAN relaxation, 128 runs (160 atoms): 104 to 851 s each on 16 vCPUs (AMD EPYC, Intel Xeon).", "HSE06 single point, 4 runs (160 atoms): 372 to 573 s each on 16 vCPUs (AMD EPYC, Intel Xeon)."]}